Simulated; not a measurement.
{"formula": "Na3AlS3", "space_group": "P2_1/c", "property": "effective masses", "method": {"name": "r²SCAN without spin–orbit coupling or phonons, as the bare bands' conductivity masses, averaged over each edge's carriers at 300 K", "program": "The DFT code and BoltzTraP2 26.3.1", "known_error": "We have no test on bands as narrow as its holes', whose masses depend strongly on the functional, and whose real carriers often hop as small polarons, while in our tests the electrons' masses of 12 semiconductors were 8% off HSE06's."}, "notes": ["A carrier's mass is the harmonic mean over directions.", "The distance to the next band is the least at one k-point, among the states within 0.1 eV of the edge.", "The remaining notes are on the crystal's structure and ground state.", "The gap in r²SCAN is typically 20 to 30% too narrow, by our tests."], "values": {"electron_mass_mₑ": 0.33, "electron_masses_by_direction_mₑ": {"at 9° from [10−1]": 0.32, "at 23° from [101]": 0.33, "along b": 0.35}, "electron_density_of_states_mass_mₑ": 0.33, "effective_density_of_conduction_states_at_300_K_per_cm3": 4.7e+18, "conduction_bottom_at": "Γ", "distance_to_the_next_conduction_band_eV": 0.82, "hole_mass_mₑ": 5.5, "hole_masses_by_direction_mₑ": {"at 12° from [101]": 3.0, "along b": 7.7, "at 20° from [10−1]": 11}, "hole_density_of_states_mass_mₑ": 8.1, "effective_density_of_valence_states_at_300_K_per_cm3": 5.8e+20, "valence_top_at": "Γ", "distance_to_the_next_valence_band_eV": 0.0}, "structure": {"cell": {"a": 13.619, "b": 12.053, "c": 7.61, "beta": 98.96}, "sites": [["Na", "4e", 0.0133, 0.2481, 0.0014], ["Na", "4e", 0.1941, 0.5165, 0.5828], ["Na", "4e", 0.2403, 0.6937, 0.0375], ["Na", "4e", 0.2438, 0.1731, 0.4954], ["Na", "4e", 0.3662, 0.088, 0.8898], ["Na", "4e", 0.4742, 0.7363, 0.9207], ["Al", "4e", 0.0733, 0.5063, 0.1748], ["Al", "4e", 0.4347, 0.0216, 0.3197], ["S", "4e", 0.0974, 0.5041, 0.8817], ["S", "4e", 0.1228, 0.6664, 0.3003], ["S", "4e", 0.147, 0.1415, 0.8091], ["S", "4e", 0.371, 0.1848, 0.2376], ["S", "4e", 0.3877, 0.6097, 0.6202], ["S", "4e", 0.3957, 0.5323, 0.0898]], "relaxed_in": "r²SCAN", "starting_structure": "a measured one from the Crystallography Open Database"}, "ground_state": {"method": "r²SCAN", "program": "dft", "energy_above_hull_meV_per_atom": 0, "magnetic_order": "none"}, "run_times": {"this_property": ["r²SCAN single point with band energies, 7 runs (56 atoms, 12 k-points): from 31 s (bands at 1 k-point) to 8.5 min (bands at 320 k-points) on 16 vCPUs (Intel Xeon), summing to 19 min.", "BoltzTraP2, band interpolation and Boltzmann transport (56 atoms, 16 bands, 426 irreducible k-points): 11 s on 4 vCPUs (Intel Xeon).", "Together these used 5.2 vCPU-hours."]}}